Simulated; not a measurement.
{"formula": "Ge3Si13", "space_group": "P1", "property": "Seebeck coefficient against doping and temperature", "of": {"carriers": "holes"}, "method": {"name": "Boltzmann equation at a constant relaxation time, on r²SCAN's bands with spin–orbit coupling", "program": "The DFT code and BoltzTraP2 26.3.1", "known_error": "In our tests on 18 doped crystals with gaps under 1 eV in r²SCAN, it missed 76 measured coefficients by 24 μV/K in the median, and nine in ten by under 100. Our checks add no k-points between the lines that a note describes, so a value can occasionally be off by several times what they show, above all where many bands cross near an edge, as in a supercell."}, "notes": ["Each mass is that of one parabolic band with as many holes and the same conductivity or Seebeck coefficient. Those are of the holes alone, and count the undoped crystal's own among them.", "The values without an axis are for grains of all orientations side by side. In so low a symmetry the axes are the conductivity's principal ones, which are found anew at each doping and temperature.", "While one sign of carrier conducts, the coefficient depends on how the relaxation time changes with energy, and not on its length. The second set of values has scattering in proportion to the density of states, which in doped crystals missed measurements by more, nearly always falling short, and sometimes had the wrong sign.", "The highest power factor is sought among the dopings of 10¹⁷ to 10²¹ per cm³ that give the coefficient the carriers' own sign, and leave the Fermi level within 0.5 eV of the gap.", "Doping only moves the Fermi level in the static crystal's bands, which is crude at 10²¹ per cm³. Phonon drag and polarons are left out, and whether the crystal can be so doped or so heated isn't calculated."], "caution": "Some of these results are doubtful; see the notes after them.", "structure": {"cell": {"a": 6.714, "b": 8.667, "c": 12.257, "alpha": 106.43, "beta": 90, "gamma": 104.97}, "sites": [["Ge", "1a", 0, 0, 0], ["Ge", "1a", 0.0032, 0.497, 0.2536], ["Ge", "1a", 0.1283, 0.8701, 0.1274], ["Ge", "1a", 0.1905, 0.0639, 0.3193], ["Ge", "1a", 0.3793, 0.6246, 0.8759], ["Ge", "1a", 0.8143, 0.4341, 0.9385], ["Si", "1a", 0.0653, 0.1853, 0.6891], ["Si", "1a", 0.0655, 0.6875, 0.4431], ["Si", "1a", 0.13, 0.3708, 0.8758], ["Si", "1a", 0.1901, 0.5599, 0.5647], ["Si", "1a", 0.2516, 0.7503, 0.7496], ["Si", "1a", 0.2558, 0.2512, 0.0017], ["Si", "1a", 0.3173, 0.9346, 0.4436], ["Si", "1a", 0.3197, 0.4359, 0.189], ["Si", "1a", 0.3789, 0.1247, 0.6286], ["Si", "1a", 0.4431, 0.3147, 0.3156], ["Si", "1a", 0.4449, 0.8107, 0.0662], ["Si", "1a", 0.5025, 0.9987, 0.7522], ["Si", "1a", 0.5033, 0.4998, 0.5024], ["Si", "1a", 0.5612, 0.1819, 0.9396], ["Si", "1a", 0.566, 0.6866, 0.1912], ["Si", "1a", 0.6273, 0.3732, 0.626], ["Si", "1a", 0.6268, 0.8721, 0.3786], ["Si", "1a", 0.6854, 0.0616, 0.0664], ["Si", "1a", 0.6932, 0.5614, 0.8108], ["Si", "1a", 0.7492, 0.2452, 0.2538], ["Si", "1a", 0.7527, 0.7488, 0.5031], ["Si", "1a", 0.8139, 0.937, 0.6888], ["Si", "1a", 0.8719, 0.123, 0.3798], ["Si", "1a", 0.8734, 0.6217, 0.1282], ["Si", "1a", 0.9395, 0.8102, 0.8105], ["Si", "1a", 0.9394, 0.3113, 0.5655]], "relaxed_in": "r²SCAN", "starting_structure": "a calculated one from the Open Quantum Materials Database"}, "values": {"net_doping_per_cm3": [1e+18, 1e+19, 1e+20, 1e+21], "seebeck_coefficient_microvolt_per_K": {"300 K": [474, 284, 128, 32], "600 K": [577, 388, 202, 61], "900 K": [182, 421, 250, 88]}, "seebeck_coefficient_with_scattering_by_density_of_states_microvolt_per_K": {"300 K": [383, 200, 79, 18], "600 K": [503, 313, 145, 35], "900 K": [230, 362, 193, 53]}, "seebeck_coefficient_by_axis_microvolt_per_K": {"best conducting": {"300 K": [468, 279, 126, 31], "600 K": [574, 385, 201, 62], "900 K": [188, 421, 250, 87]}, "second": {"300 K": [475, 284, 128, 34], "600 K": [579, 390, 203, 64], "900 K": [180, 421, 251, 92]}, "third": {"300 K": [481, 290, 129, 29], "600 K": [580, 390, 203, 58], "900 K": [175, 420, 249, 85]}}, "conductivity_over_relaxation_time_1e18_per_ohm_m_s": {"300 K": [0.08, 0.8, 7.9, 71], "600 K": [0.079, 0.78, 7.8, 70], "900 K": [0.22, 0.79, 7.6, 68]}, "conductivity_over_relaxation_time_by_axis_1e18_per_ohm_m_s": {"best conducting": {"300 K": [0.088, 0.87, 8.3, 75], "600 K": [0.084, 0.83, 8.2, 74], "900 K": [0.23, 0.82, 7.9, 71]}, "second": {"300 K": [0.08, 0.79, 7.9, 72], "600 K": [0.079, 0.79, 7.8, 71], "900 K": [0.22, 0.79, 7.6, 70]}, "third": {"300 K": [0.073, 0.73, 7.5, 66], "600 K": [0.075, 0.74, 7.4, 65], "900 K": [0.21, 0.75, 7.2, 62]}}, "undoped_seebeck_coefficient_microvolt_per_K": {"600 K": null, "900 K": -4}, "undoped_seebeck_coefficient_with_scattering_by_density_of_states_microvolt_per_K": {"600 K": null, "900 K": 83}, "undoped_seebeck_coefficient_by_axis_microvolt_per_K": {"best conducting": {"600 K": -20, "900 K": 4}, "second": {"600 K": null, "900 K": -6}, "third": {"600 K": null, "900 K": -11}}, "undoped_conductivity_over_relaxation_time_1e18_per_ohm_m_s": {"600 K": 0.01, "900 K": 0.2}, "undoped_conductivity_over_relaxation_time_by_axis_1e18_per_ohm_m_s": {"best conducting": {"600 K": 0.011, "900 K": 0.21}, "second": {"600 K": 0.01, "900 K": 0.21}, "third": {"600 K": 0.01, "900 K": 0.2}}, "undoped_carriers_of_each_sign_per_cm3": {"600 K": 6.4e+16, "900 K": 1.3e+18}, "fermi_level_below_the_valence_band_top_eV": {"300 K": [-0.06, 0.0, 0.09, 0.35], "600 K": [-0.2, -0.08, 0.06, 0.34], "900 K": [-0.31, -0.18, 0.01, 0.33]}, "conductivity_mass_in_electron_masses": {"300 K": [0.35, 0.35, 0.36, 0.4], "600 K": [0.36, 0.36, 0.36, 0.4], "900 K": [0.37, 0.37, 0.37, 0.42]}, "seebeck_mass_in_electron_masses": {"300 K": [0.86, 0.89, 1.1, 1.1], "600 K": [1.0, 1.0, 1.1, 1.0], "900 K": [1.0, 1.0, 1.1, 1.0]}, "highest_power_factor_over_relaxation_time_1e10_W_per_m_K2_s": {"300 K": 13, "600 K": 36, "900 K": 62}, "doping_at_that_power_factor_per_cm3": {"300 K": 1e+20, "600 K": 3e+20, "900 K": 4e+20}, "seebeck_coefficient_at_that_power_factor_microvolt_per_K": {"300 K": 108, "600 K": 137, "900 K": 146}, "gap_of_these_bands_eV": 0.72}, "ground_state": {"method": "r²SCAN", "program": "dft", "energy_above_hull_meV_per_atom": 5, "magnetic_order": "none"}, "notes_on_the_results": {"notes": ["The undoped crystal's own electrons and holes change the coefficient by 10 μV/K or more up to 10¹⁹ per cm³ at 900 K, and the second set's often at heavier doping and lower temperature too. Those values hang on the gap, and on giving electrons and holes the same relaxation time. r²SCAN usually makes a gap too narrow. HSE06 gives these bands a gap of 1.06 eV.", "The bands have a gap of 0.72 eV, against a gap of 0.75 eV without spin–orbit coupling.", "Within 0.3 eV of their top, the valence bands have maxima at Γ (one valley, shared by 2 bands), at Γ (one valley, 0.10 eV lower) and at a point near k = (−0.12, 0.15, 0.42) (2 valleys, 0.27 eV lower). Here k is in the reciprocal axes of the conventional cell. Valleys with a barrier of under 15 meV between them count as one. Where two bands cross, the interpolation can make the crossing look like a valley.", "The sums count the calculated bands' states within 1.2 eV of the band edges, with BoltzTraP2's limit on the Fermi function's argument (fd._FD_XMAX) set to 60. For the second set, our script finds the mean squared velocity at each energy in bins of 0.005 meV, on up to eight randomly shifted k-meshes.", "BoltzTraP2 interpolated the bands from 2,260 k-points that symmetry leaves distinct, and misses further points near the edges by about 3 meV. The crystal's lattice planes lie up to 11.7 Å apart, so each k-point near a band edge was put on a line of 16 across the zone, at right angles to those planes. As a check, the sums were repeated with lines of half as many, and with a Fourier series that is smoother from one line to the next, each time with other random shifts. That changes the given tables of Seebeck coefficients and conductivities by 5% or less, with a coefficient's size taken as at least 86 μV/K and at most 500. Any that it changes by over 5%, or doesn't give, is null, as is an axis's coefficient wherever its conductivity is. So is any mass or power factor that rests on one, or itself changes by over 10%, or whose best doping isn't settled.", "The undoped values hang on the gap, and the coefficient above all on the assumption that electrons and holes have the same relaxation time. At 900 K the two sets disagree even in its sign, so the bands alone don't settle it. At 600 K they hold only for a perfect crystal, since a real one's defects can outnumber so few carriers. At 300 K so few carriers cross the gap that they aren't given.", "The remaining notes are on the crystal's structure and ground state.", "At its size, the gap in r²SCAN is typically 20 to 40% too narrow, by our tests, and can be under half the real one."]}, "run_times": {"this_property": ["r²SCAN+SOC single point with band energies, 5 runs (32 atoms, 36 k-points): from 86 s (bands at 36 k-points) to 3.6 min (bands at 135 k-points) on 16 vCPUs (AMD EPYC), summing to 15 min.", "r²SCAN+SOC single point with band energies, 9 runs (32 atoms, 36 k-points, bands at 194 k-points): 4.2 to 16 min each on 16 vCPUs (Intel Xeon), summing to 79 min.", "BoltzTraP2, band interpolation and Boltzmann transport, 3 runs (32 atoms, 34 bands): from 30 s (1,132 irreducible k-points) to 68 s (2,260 irreducible k-points) on 4 vCPUs (AMD EPYC), summing to 2.6 min.", "BoltzTraP2, band interpolation and search for valleys (32 atoms, 34 bands, 520 irreducible k-points): 3 s on 4 vCPUs (AMD EPYC).", "Together these used 25 vCPU-hours."]}}